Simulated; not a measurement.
{"material": "amorphous Hf₀.₇Si₀.₃O₂ on GaN", "family": "amorphous insulators on GaN and silicon carbide", "design": {"channel": "GaN", "host": "Hf", "guest": "Si", "share": 0.3, "nitrogen": 0}, "what": "one periodic stack of amorphous Hf₀.₇Si₀.₃O₂ and GaN(0001), with two interfaces", "formula": "Ga120Hf26H18N120O83Si11", "method": "Quenched from the melt with the learned potential PET-MAD, and partly relaxed in r²SCAN with the channel's inner planes held. The barriers use this stack's line-up, HSE06 edges for the channel, and dielectric-dependent PBE0 edges for the vibrating glass. The channel is two mirrored halves, whose backs are capped with hydrogen and face each other across a gap.", "check_against_measurements": {"summary": "Barriers for holes were compared with 18 photoemission values from three groups, mostly of simple oxides on GaN. A change of insulator within one group's values was 0.63 eV off, against 1.03 eV for predicting no change, but among the metal oxides alone it was hardly better than predicting no change. Barriers for electrons failed the same check (1.6 eV off, no better than no change), and oxynitrides, the interface's own dipole and the other properties are unchecked.", "properties": {"barrier for holes": {"bar": "missed, with an error in a change of 0.63 eV, where 0.5 was allowed and predicting no change gives 1.03", "least_change_taken_as_resolved": "0.65 eV"}}, "failed": {"barrier for electrons": "an error in a change of 1.63 eV, against a bar of 0.50 and 1.60 for predicting no change"}}, "caveats": ["The hybrid's gaps of these glasses can miss those of real films by about 2 eV either way. Silica's is 9.9 eV against a measured 8.9 (Afanas'ev and Stesmans, 2000), and MgO's barriers on GaN are 2.3 eV for holes and 0.1 for electrons, against a measured 1.2 and 2.8 (Supardan and colleagues, 2019)."], "caution": "Some of these results are doubtful; see the notes after them.", "against_photoemission": "This very pair wasn't compared. In the check's HfO₂ on GaN, the barrier for holes is 0.31 eV above the median of 2 series of measurements (whose values span 1.3 eV). This design may miss by another amount.", "quench_ps": 13.8, "barriers_ev": {"electrons": 2.707, "holes": 1.041}, "r2scan_gap_at_one_k_point_ev": 2.276, "largest_force_left_ev_angstrom": 0.094, "structure_from_learned_potential": {"lattice_angstrom": [[9.567, 5.524, 0.0], [-9.567, 5.524, 0.0], [0.0, 0.0, 46.141]], "sites_fractional": [["Ga", 0.9986, 0.5016, 0.6083], ["Ga", 0.168, 0.8327, 0.6093], ["Ga", 0.9998, 0.9965, 0.6069], ["Ga", 0.1634, 0.3344, 0.6098], ["Ga", 0.3321, 0.6651, 0.606], ["Ga", 0.3315, 0.1657, 0.61], ["Ga", 0.505, 0.4989, 0.6072], ["Ga", 0.6656, 0.83, 0.6081], ["Ga", 0.4965, 0.9958, 0.6058], ["Ga", 0.6636, 0.328, 0.6102], ["Ga", 0.8374, 0.6653, 0.6062], ["Ga", 0.8369, 0.1704, 0.606], ["N", 0.1657, 0.6672, 0.5937], ["N", 0.3321, 0.0012, 0.5942], ["N", 0.167, 0.1699, 0.5951], ["N", 0.3352, 0.4964, 0.5953], ["N", 0.5014, 0.831, 0.5934], ["N", 0.4991, 0.3299, 0.5951], ["N", 0.6675, 0.6658, 0.5933], ["N", 0.8317, 0.9985, 0.5948], ["N", 0.6652, 0.1645, 0.5941], ["N", 0.8272, 0.4927, 0.5943], ["N", 0.0033, 0.8311, 0.5933], ["N", 0.0027, 0.3377, 0.5936], ["Ga", 0.1659, 0.6671, 0.5518], ["Ga", 0.3323, 0.0002, 0.552], ["Ga", 0.1675, 0.1679, 0.5525], ["Ga", 0.3333, 0.4988, 0.5522], ["Ga", 0.5007, 0.8331, 0.5513], ["Ga", 0.5, 0.3323, 0.5523], ["Ga", 0.6667, 0.6666, 0.5514], ["Ga", 0.8329, 0.9994, 0.5519], ["Ga", 0.6664, 0.1671, 0.5518], ["Ga", 0.8321, 0.4983, 0.552], ["Ga", 0.0011, 0.8329, 0.5515], ["Ga", 0.0013, 0.3348, 0.5516], ["N", 0.0, 0.5, 0.5379], ["N", 0.1667, 0.8333, 0.5379], ["N", 0.0, 0.0, 0.5379], ["N", 0.1667, 0.3333, 0.5379], ["N", 0.3333, 0.6667, 0.5379], ["N", 0.3333, 0.1667, 0.5379], ["N", 0.5, 0.5, 0.5379], ["N", 0.6667, 0.8333, 0.5379], ["N", 0.5, 0.0, 0.5379], ["N", 0.6667, 0.3333, 0.5379], ["N", 0.8333, 0.6667, 0.5379], ["N", 0.8333, 0.1667, 0.5379], ["Ga", 0.0, 0.5, 0.4955], ["Ga", 0.1667, 0.8333, 0.4955], ["Ga", 0.0, 0.0, 0.4955], ["Ga", 0.1667, 0.3333, 0.4955], ["Ga", 0.3333, 0.6667, 0.4955], ["Ga", 0.3333, 0.1667, 0.4955], ["Ga", 0.5, 0.5, 0.4955], ["Ga", 0.6667, 0.8333, 0.4955], ["Ga", 0.5, 0.0, 0.4955], ["Ga", 0.6667, 0.3333, 0.4955], ["Ga", 0.8333, 0.6667, 0.4955], ["Ga", 0.8333, 0.1667, 0.4955], ["N", 0.1667, 0.6667, 0.4816], ["N", 0.3333, 1.0, 0.4816], ["N", 0.1667, 0.1667, 0.4816], ["N", 0.3333, 0.5, 0.4816], ["N", 0.5, 0.8333, 0.4816], ["N", 0.5, 0.3333, 0.4816], ["N", 0.6667, 0.6667, 0.4816], ["N", 0.8333, 1.0, 0.4816], ["N", 0.6667, 0.1667, 0.4816], ["N", 0.8333, 0.5, 0.4816], ["N", 0.0, 0.8333, 0.4816], ["N", 1.0, 0.3333, 0.4816], ["Ga", 0.1667, 0.6667, 0.4392], ["Ga", 0.3333, 1.0, 0.4392], ["Ga", 0.1667, 0.1667, 0.4392], ["Ga", 0.3333, 0.5, 0.4392], ["Ga", 0.5, 0.8333, 0.4392], ["Ga", 0.5, 0.3333, 0.4392], ["Ga", 0.6667, 0.6667, 0.4392], ["Ga", 0.8333, 1.0, 0.4392], ["Ga", 0.6667, 0.1667, 0.4392], ["Ga", 0.8333, 0.5, 0.4392], ["Ga", 0.0, 0.8333, 0.4392], ["Ga", 1.0, 0.3333, 0.4392], ["N", 0.0, 0.5, 0.4253], ["N", 0.1667, 0.8333, 0.4253], ["N", 0.0, 0.0, 0.4253], ["N", 0.1667, 0.3333, 0.4253], ["N", 0.3333, 0.6667, 0.4253], ["N", 0.3333, 0.1667, 0.4253], ["N", 0.5, 0.5, 0.4253], ["N", 0.6667, 0.8333, 0.4253], ["N", 0.5, 0.0, 0.4253], ["N", 0.6667, 0.3333, 0.4253], ["N", 0.8333, 0.6667, 0.4253], ["N", 0.8333, 0.1667, 0.4253], ["Ga", 0.0, 0.5, 0.3829], ["Ga", 0.1667, 0.8333, 0.3829], ["Ga", 0.0, 0.0, 0.3829], ["Ga", 0.1667, 0.3333, 0.3829], ["Ga", 0.3333, 0.6667, 0.3829], ["Ga", 0.3333, 0.1667, 0.3829], ["Ga", 0.5, 0.5, 0.3829], ["Ga", 0.6667, 0.8333, 0.3829], ["Ga", 0.5, 0.0, 0.3829], ["Ga", 0.6667, 0.3333, 0.3829], ["Ga", 0.8333, 0.6667, 0.3829], ["Ga", 0.8333, 0.1667, 0.3829], ["N", 0.1667, 0.6667, 0.3691], ["N", 0.3333, 1.0, 0.3691], ["N", 0.1667, 0.1667, 0.3691], ["N", 0.3333, 0.5, 0.3691], ["N", 0.5, 0.8333, 0.3691], ["N", 0.5, 0.3333, 0.3691], ["N", 0.6667, 0.6667, 0.3691], ["N", 0.8333, 1.0, 0.3691], ["N", 0.6667, 0.1667, 0.3691], ["N", 0.8333, 0.5, 0.3691], ["N", 0.0, 0.8333, 0.3691], ["N", 1.0, 0.3333, 0.3691], ["H", 0.3333, 1.0, 0.347], ["H", 0.1667, 0.1667, 0.347], ["H", 0.3333, 0.5, 0.347], ["H", 0.5, 0.8333, 0.347], ["H", 0.6667, 0.6667, 0.347], ["H", 0.6667, 0.1667, 0.347], ["H", 0.8333, 0.5, 0.347], ["H", 0.0, 0.8333, 0.347], ["H", 1.0, 0.3333, 0.347], ["Ga", 0.9956, 0.4987, 0.9988], ["Ga", 0.1664, 0.8325, 0.002], ["Ga", 0.0018, 0.9975, 0.001], ["Ga", 0.1648, 0.3336, 0.0004], ["Ga", 0.3307, 0.6633, 0.0009], ["Ga", 0.3337, 0.1692, 0.0006], ["Ga", 0.5005, 0.4996, 0.9966], ["Ga", 0.6709, 0.8316, 0.9992], ["Ga", 0.4984, 0.0013, 0.0026], ["Ga", 0.6681, 0.3337, 0.0014], ["Ga", 0.8333, 0.6662, 0.0035], ["Ga", 0.8215, 0.1545, 0.999], ["N", 0.1635, 0.6631, 0.0143], ["N", 0.3297, 0.0009, 0.0153], ["N", 0.1662, 0.1677, 0.0138], ["N", 0.3357, 0.4994, 0.0136], ["N", 0.5018, 0.8325, 0.0127], ["N", 0.5021, 0.3371, 0.0137], ["N", 0.6632, 0.6634, 0.0136], ["N", 0.8347, 0.997, 0.0141], ["N", 0.6646, 0.1663, 0.0152], ["N", 0.8329, 0.499, 0.0146], ["N", 0.0004, 0.8316, 0.016], ["N", 0.992, 0.3271, 0.012], ["Ga", 0.1658, 0.6659, 0.0564], ["Ga", 0.3325, 0.0004, 0.057], ["Ga", 0.1668, 0.1669, 0.0562], ["Ga", 0.3346, 0.4998, 0.0559], ["Ga", 0.5007, 0.833, 0.0559], ["Ga", 0.5005, 0.3347, 0.056], ["Ga", 0.6651, 0.6658, 0.0561], ["Ga", 0.8336, 0.9997, 0.0562], ["Ga", 0.667, 0.167, 0.0569], ["Ga", 0.8338, 0.4996, 0.0567], ["Ga", 0.0004, 0.8335, 0.0573], ["Ga", 0.9985, 0.3323, 0.0553], ["N", 0.0, 0.5, 0.0702], ["N", 0.1667, 0.8333, 0.0702], ["N", 0.0, 0.0, 0.0702], ["N", 0.1667, 0.3333, 0.0702], ["N", 0.3333, 0.6667, 0.0702], ["N", 0.3333, 0.1667, 0.0702], ["N", 0.5, 0.5, 0.0702], ["N", 0.6667, 0.8333, 0.0702], ["N", 0.5, 0.0, 0.0702], ["N", 0.6667, 0.3333, 0.0702], ["N", 0.8333, 0.6667, 0.0702], ["N", 0.8333, 0.1667, 0.0702], ["Ga", 0.0, 0.5, 0.1126], ["Ga", 0.1667, 0.8333, 0.1126], ["Ga", 0.0, 0.0, 0.1126], ["Ga", 0.1667, 0.3333, 0.1126], ["Ga", 0.3333, 0.6667, 0.1126], ["Ga", 0.3333, 0.1667, 0.1126], ["Ga", 0.5, 0.5, 0.1126], ["Ga", 0.6667, 0.8333, 0.1126], ["Ga", 0.5, 0.0, 0.1126], ["Ga", 0.6667, 0.3333, 0.1126], ["Ga", 0.8333, 0.6667, 0.1126], ["Ga", 0.8333, 0.1667, 0.1126], ["N", 0.1667, 0.6667, 0.1264], ["N", 0.3333, 1.0, 0.1264], ["N", 0.1667, 0.1667, 0.1264], ["N", 0.3333, 0.5, 0.1264], ["N", 0.5, 0.8333, 0.1264], ["N", 0.5, 0.3333, 0.1264], ["N", 0.6667, 0.6667, 0.1264], ["N", 0.8333, 1.0, 0.1264], ["N", 0.6667, 0.1667, 0.1264], ["N", 0.8333, 0.5, 0.1264], ["N", 0.0, 0.8333, 0.1264], ["N", 1.0, 0.3333, 0.1264], ["Ga", 0.1667, 0.6667, 0.1689], ["Ga", 0.3333, 1.0, 0.1689], ["Ga", 0.1667, 0.1667, 0.1689], ["Ga", 0.3333, 0.5, 0.1689], ["Ga", 0.5, 0.8333, 0.1689], ["Ga", 0.5, 0.3333, 0.1689], ["Ga", 0.6667, 0.6667, 0.1689], ["Ga", 0.8333, 1.0, 0.1689], ["Ga", 0.6667, 0.1667, 0.1689], ["Ga", 0.8333, 0.5, 0.1689], ["Ga", 0.0, 0.8333, 0.1689], ["Ga", 1.0, 0.3333, 0.1689], ["N", 0.0, 0.5, 0.1827], ["N", 0.1667, 0.8333, 0.1827], ["N", 0.0, 0.0, 0.1827], ["N", 0.1667, 0.3333, 0.1827], ["N", 0.3333, 0.6667, 0.1827], ["N", 0.3333, 0.1667, 0.1827], ["N", 0.5, 0.5, 0.1827], ["N", 0.6667, 0.8333, 0.1827], ["N", 0.5, 0.0, 0.1827], ["N", 0.6667, 0.3333, 0.1827], ["N", 0.8333, 0.6667, 0.1827], ["N", 0.8333, 0.1667, 0.1827], ["Ga", 0.0, 0.5, 0.2251], ["Ga", 0.1667, 0.8333, 0.2251], ["Ga", 0.0, 0.0, 0.2251], ["Ga", 0.1667, 0.3333, 0.2251], ["Ga", 0.3333, 0.6667, 0.2251], ["Ga", 0.3333, 0.1667, 0.2251], ["Ga", 0.5, 0.5, 0.2251], ["Ga", 0.6667, 0.8333, 0.2251], ["Ga", 0.5, 0.0, 0.2251], ["Ga", 0.6667, 0.3333, 0.2251], ["Ga", 0.8333, 0.6667, 0.2251], ["Ga", 0.8333, 0.1667, 0.2251], ["N", 0.1667, 0.6667, 0.239], ["N", 0.3333, 1.0, 0.239], ["N", 0.1667, 0.1667, 0.239], ["N", 0.3333, 0.5, 0.239], ["N", 0.5, 0.8333, 0.239], ["N", 0.5, 0.3333, 0.239], ["N", 0.6667, 0.6667, 0.239], ["N", 0.8333, 1.0, 0.239], ["N", 0.6667, 0.1667, 0.239], ["N", 0.8333, 0.5, 0.239], ["N", 0.0, 0.8333, 0.239], ["N", 1.0, 0.3333, 0.239], ["H", 0.3333, 1.0, 0.2611], ["H", 0.1667, 0.1667, 0.2611], ["H", 0.3333, 0.5, 0.2611], ["H", 0.5, 0.8333, 0.2611], ["H", 0.6667, 0.6667, 0.2611], ["H", 0.6667, 0.1667, 0.2611], ["H", 0.8333, 0.5, 0.2611], ["H", 0.0, 0.8333, 0.2611], ["H", 1.0, 0.3333, 0.2611], ["O", 0.9216, 0.6105, 0.6988], ["O", 0.377, 0.4101, 0.6919], ["O", 0.2883, 0.5805, 0.8453], ["O", 0.7013, 0.3711, 0.8424], ["O", 0.962, 0.7883, 0.9175], ["O", 0.1848, 0.6874, 0.9142], ["Hf", 0.1513, 0.0034, 0.6724], ["O", 0.7356, 0.0759, 0.9637], ["O", 0.445, 0.1558, 0.8598], ["O", 0.2907, 0.4783, 0.9111], ["Hf", 0.8192, 0.3366, 0.7321], ["O", 0.6595, 0.2417, 0.907], ["Hf", 0.0755, 0.7605, 0.884], ["O", 0.5051, 0.0208, 0.8054], ["O", 0.7084, 0.2002, 0.7654], ["Hf", 0.7824, 0.6053, 0.7274], ["Hf", 0.6447, 0.8437, 0.6973], ["O", 0.6565, 0.7875, 0.6486], ["Hf", 0.1542, 0.5045, 0.9333], ["Si", 0.2173, 0.6688, 0.8339], ["Hf", 0.5815, 0.3511, 0.8764], ["O", 0.3323, 0.1719, 0.6507], ["O", 0.6871, 0.7279, 0.8944], ["O", 0.6351, 0.4274, 0.7087], ["O", 0.0525, 0.5601, 0.8268], ["O", 0.9835, 0.5369, 0.6459], ["O", 0.1433, 0.3586, 0.6499], ["O", 0.3275, 0.1615, 0.708], ["O", 0.6581, 0.2008, 0.7082], ["Hf", 0.5822, 0.0267, 0.7399], ["O", 0.8548, 0.6876, 0.9633], ["O", 0.1479, 0.828, 0.9612], ["O", 0.6272, 0.285, 0.6509], ["O", 0.0126, 0.9693, 0.9623], ["O", 0.4242, 0.8619, 0.7575], ["O", 0.1691, 0.2598, 0.8343], ["Si", 0.6991, 0.9528, 0.94], ["Hf", 0.9034, 0.4184, 0.8492], ["Hf", 0.8077, 0.8163, 0.8593], ["O", 0.8978, 0.1993, 0.7343], ["O", 0.3628, 0.2094, 0.9611], ["O", 0.1666, 0.6252, 0.6885], ["Hf", 0.6627, 0.128, 0.6686], ["O", 0.4512, 0.0048, 0.9641], ["Si", 0.0046, 0.8283, 0.9507], ["O", 0.3019, 0.663, 0.9614], ["O", 0.2902, 0.7536, 0.8049], ["O", 0.788, 0.0442, 0.6855], ["Hf", 0.9701, 0.1683, 0.895], ["Hf", 0.2411, 0.2824, 0.7232], ["O", 0.6329, 0.5946, 0.7617], ["Hf", 0.3406, 0.4396, 0.8387], ["O", 0.2768, 0.9207, 0.7023], ["Si", 0.9989, 0.5473, 0.6801], ["O", 0.051, 0.0934, 0.746], ["O", 0.1382, 0.1881, 0.9114], ["Hf", 0.8293, 0.4046, 0.9256], ["Hf", 0.7101, 0.8023, 0.7802], ["O", 0.4982, 0.9773, 0.646], ["O", 0.224, 0.774, 0.8584], ["Hf", 0.6338, 0.2227, 0.804], ["Si", 0.3118, 0.0292, 0.7289], ["O", 0.813, 0.0123, 0.9146], ["Hf", 0.5062, 0.1748, 0.9393], ["Si", 0.3366, 0.0783, 0.8857], ["Si", 0.9517, 0.1479, 0.762], ["O", 0.7488, 0.7676, 0.8197], ["Hf", 0.9702, 0.1837, 0.8235], ["O", 0.6735, 0.8886, 0.739], ["O", 0.1754, 0.9751, 0.8815], ["O", 0.4769, 0.4421, 0.8665], ["O", 0.4497, 0.4947, 0.8036], ["O", 0.0457, 0.2732, 0.7837], ["O", 0.4511, 0.0988, 0.7467], ["O", 0.1483, 0.388, 0.7094], ["O", 0.9801, 0.2964, 0.8617], ["O", 0.5535, 0.5078, 0.6491], ["O", 0.8442, 0.2056, 0.6453], ["Hf", 0.3519, 0.8349, 0.9361], ["O", 0.8406, 0.4986, 0.7526], ["O", 0.5655, 0.345, 0.7884], ["O", 0.9267, 0.7369, 0.8582], ["O", 0.5154, 0.5125, 0.9553], ["O", 0.8222, 0.25, 0.8195], ["O", 0.6977, 0.8214, 0.9585], ["O", 0.0129, 0.9883, 0.6455], ["O", 0.4021, 0.2309, 0.9069], ["O", 0.6786, 0.3216, 0.9612], ["O", 0.5303, 0.9518, 0.6974], ["O", 0.7021, 0.6916, 0.6938], ["Si", 0.4407, 0.8619, 0.7921], ["O", 0.6944, 0.4858, 0.9129], ["Hf", 0.34, 0.8215, 0.6742], ["Hf", 0.9837, 0.2281, 0.6804], ["O", 0.1987, 0.8597, 0.6493], ["O", 0.9659, 0.3257, 0.919], ["O", 0.9263, 0.3818, 0.6924], ["O", 0.0143, 0.8987, 0.705], ["O", 0.3769, 0.3631, 0.7546], ["Hf", 0.4964, 0.3283, 0.6781], ["Hf", 0.2817, 0.5198, 0.6784], ["Hf", 0.3053, 0.3297, 0.9313], ["O", 0.8275, 0.6749, 0.6455], ["O", 0.9295, 0.5157, 0.8885], ["O", 0.5419, 0.8779, 0.927], ["O", 0.177, 0.9624, 0.7504], ["O", 0.982, 0.4945, 0.9587], ["O", 0.1862, 0.3625, 0.961], ["Hf", 0.6922, 0.6478, 0.9315], ["O", 0.9076, 0.0293, 0.8568], ["O", 0.8838, 0.8087, 0.7533], ["O", 0.4373, 0.7007, 0.6944], ["O", 0.3849, 0.0016, 0.9103], ["Si", 0.5078, 0.4451, 0.7767], ["Si", 0.0252, 0.9323, 0.7386], ["Si", 0.6906, 0.6636, 0.6586], ["O", 0.8547, 0.0251, 0.7858], ["O", 0.3268, 0.6663, 0.6452], ["O", 0.5543, 0.8131, 0.7976], ["O", 0.1069, 0.1548, 0.6901]]}, "structure_after_r2scan": {"lattice_angstrom": [[9.567, 5.524, 0.0], [-9.567, 5.524, 0.0], [0.0, 0.0, 46.141]], "sites_fractional": [["Ga", 0.9998, 0.5037, 0.6084], ["Ga", 0.1694, 0.835, 0.6094], ["Ga", 0.0011, 0.9987, 0.607], ["Ga", 0.1651, 0.337, 0.6098], ["Ga", 0.333, 0.6675, 0.6059], ["Ga", 0.3324, 0.1682, 0.6099], ["Ga", 0.5067, 0.502, 0.6073], ["Ga", 0.6666, 0.8325, 0.608], ["Ga", 0.4984, 0.9985, 0.6062], ["Ga", 0.6644, 0.3301, 0.6104], ["Ga", 0.8382, 0.6672, 0.6063], ["Ga", 0.838, 0.1728, 0.6062], ["N", 0.1666, 0.6691, 0.5936], ["N", 0.3339, 0.0037, 0.5943], ["N", 0.1681, 0.1721, 0.5949], ["N", 0.3368, 0.4991, 0.5953], ["N", 0.5025, 0.8336, 0.5934], ["N", 0.5005, 0.3328, 0.5952], ["N", 0.6687, 0.6684, 0.5932], ["N", 0.833, 0.0008, 0.5947], ["N", 0.6666, 0.1672, 0.5942], ["N", 0.8284, 0.4948, 0.5943], ["N", 0.0044, 0.8332, 0.5934], ["N", 0.0041, 0.3399, 0.5936], ["Ga", 0.1659, 0.6674, 0.5518], ["Ga", 0.3327, 0.0005, 0.5521], ["Ga", 0.1676, 0.1682, 0.5525], ["Ga", 0.3335, 0.499, 0.5523], ["Ga", 0.5008, 0.8335, 0.5514], ["Ga", 0.5002, 0.3326, 0.5525], ["Ga", 0.6669, 0.6669, 0.5514], ["Ga", 0.8331, 0.9998, 0.552], ["Ga", 0.6666, 0.1674, 0.5519], ["Ga", 0.8321, 0.4985, 0.5522], ["Ga", 0.0013, 0.8332, 0.5517], ["Ga", 0.0014, 0.3351, 0.5518], ["N", 0.0, 0.5, 0.5379], ["N", 0.1667, 0.8333, 0.5379], ["N", 0.0, 0.0, 0.5379], ["N", 0.1667, 0.3333, 0.5379], ["N", 0.3333, 0.6667, 0.5379], ["N", 0.3333, 0.1667, 0.5379], ["N", 0.5, 0.5, 0.5379], ["N", 0.6667, 0.8333, 0.5379], ["N", 0.5, 0.0, 0.5379], ["N", 0.6667, 0.3333, 0.5379], ["N", 0.8333, 0.6667, 0.5379], ["N", 0.8333, 0.1667, 0.5379], ["Ga", 0.0, 0.5, 0.4955], ["Ga", 0.1667, 0.8333, 0.4955], ["Ga", 0.0, 0.0, 0.4955], ["Ga", 0.1667, 0.3333, 0.4955], ["Ga", 0.3333, 0.6667, 0.4955], ["Ga", 0.3333, 0.1667, 0.4955], ["Ga", 0.5, 0.5, 0.4955], ["Ga", 0.6667, 0.8333, 0.4955], ["Ga", 0.5, 0.0, 0.4955], ["Ga", 0.6667, 0.3333, 0.4955], ["Ga", 0.8333, 0.6667, 0.4955], ["Ga", 0.8333, 0.1667, 0.4955], ["N", 0.1667, 0.6667, 0.4816], ["N", 0.3333, 1.0, 0.4816], ["N", 0.1667, 0.1667, 0.4816], ["N", 0.3333, 0.5, 0.4816], ["N", 0.5, 0.8333, 0.4816], ["N", 0.5, 0.3333, 0.4816], ["N", 0.6667, 0.6667, 0.4816], ["N", 0.8333, 1.0, 0.4816], ["N", 0.6667, 0.1667, 0.4816], ["N", 0.8333, 0.5, 0.4816], ["N", 0.0, 0.8333, 0.4816], ["N", 1.0, 0.3333, 0.4816], ["Ga", 0.1667, 0.6667, 0.4392], ["Ga", 0.3333, 1.0, 0.4392], ["Ga", 0.1667, 0.1667, 0.4392], ["Ga", 0.3333, 0.5, 0.4392], ["Ga", 0.5, 0.8333, 0.4392], ["Ga", 0.5, 0.3333, 0.4392], ["Ga", 0.6667, 0.6667, 0.4392], ["Ga", 0.8333, 1.0, 0.4392], ["Ga", 0.6667, 0.1667, 0.4392], ["Ga", 0.8333, 0.5, 0.4392], ["Ga", 0.0, 0.8333, 0.4392], ["Ga", 1.0, 0.3333, 0.4392], ["N", 0.0, 0.5, 0.4253], ["N", 0.1667, 0.8333, 0.4253], ["N", 0.0, 0.0, 0.4253], ["N", 0.1667, 0.3333, 0.4253], ["N", 0.3333, 0.6667, 0.4253], ["N", 0.3333, 0.1667, 0.4253], ["N", 0.5, 0.5, 0.4253], ["N", 0.6667, 0.8333, 0.4253], ["N", 0.5, 0.0, 0.4253], ["N", 0.6667, 0.3333, 0.4253], ["N", 0.8333, 0.6667, 0.4253], ["N", 0.8333, 0.1667, 0.4253], ["Ga", 0.0, 0.5, 0.3829], ["Ga", 0.1667, 0.8333, 0.3829], ["Ga", 0.0, 0.0, 0.3829], ["Ga", 0.1667, 0.3333, 0.3829], ["Ga", 0.3333, 0.6667, 0.3829], ["Ga", 0.3333, 0.1667, 0.3829], ["Ga", 0.5, 0.5, 0.3829], ["Ga", 0.6667, 0.8333, 0.3829], ["Ga", 0.5, 0.0, 0.3829], ["Ga", 0.6667, 0.3333, 0.3829], ["Ga", 0.8333, 0.6667, 0.3829], ["Ga", 0.8333, 0.1667, 0.3829], ["N", 0.1667, 0.6667, 0.3691], ["N", 0.3333, 1.0, 0.3691], ["N", 0.1667, 0.1667, 0.3691], ["N", 0.3333, 0.5, 0.3691], ["N", 0.5, 0.8333, 0.3691], ["N", 0.5, 0.3333, 0.3691], ["N", 0.6667, 0.6667, 0.3691], ["N", 0.8333, 1.0, 0.3691], ["N", 0.6667, 0.1667, 0.3691], ["N", 0.8333, 0.5, 0.3691], ["N", 0.0, 0.8333, 0.3691], ["N", 1.0, 0.3333, 0.3691], ["H", 0.3333, 1.0, 0.347], ["H", 0.1667, 0.1667, 0.347], ["H", 0.3333, 0.5, 0.347], ["H", 0.5, 0.8333, 0.347], ["H", 0.6667, 0.6667, 0.347], ["H", 0.6667, 0.1667, 0.347], ["H", 0.8333, 0.5, 0.347], ["H", 0.0, 0.8333, 0.347], ["H", 1.0, 0.3333, 0.347], ["Ga", 0.9961, 0.4989, 0.9986], ["Ga", 0.1664, 0.8328, 0.0017], ["Ga", 0.0018, 0.9978, 0.0007], ["Ga", 0.1648, 0.3338, 0.0], ["Ga", 0.3309, 0.6636, 0.0005], ["Ga", 0.3342, 0.1696, 0.0003], ["Ga", 0.5002, 0.4995, 0.9964], ["Ga", 0.671, 0.8316, 0.9991], ["Ga", 0.4985, 0.0015, 0.0022], ["Ga", 0.6682, 0.3336, 0.0011], ["Ga", 0.8338, 0.6665, 0.003], ["Ga", 0.8215, 0.1545, 0.9989], ["N", 0.1639, 0.6636, 0.0141], ["N", 0.33, 0.0013, 0.0151], ["N", 0.1666, 0.1681, 0.0135], ["N", 0.3357, 0.4996, 0.0134], ["N", 0.502, 0.8327, 0.0126], ["N", 0.5023, 0.3372, 0.0136], ["N", 0.6637, 0.6635, 0.0134], ["N", 0.8347, 0.9969, 0.014], ["N", 0.6647, 0.1662, 0.0151], ["N", 0.8333, 0.4994, 0.0144], ["N", 0.0006, 0.8318, 0.0158], ["N", 0.9923, 0.3275, 0.0119], ["Ga", 0.1658, 0.6659, 0.0563], ["Ga", 0.3325, 0.0005, 0.0568], ["Ga", 0.1668, 0.167, 0.056], ["Ga", 0.3345, 0.4999, 0.0558], ["Ga", 0.5006, 0.8331, 0.0558], ["Ga", 0.5005, 0.3347, 0.0559], ["Ga", 0.6651, 0.6657, 0.0559], ["Ga", 0.8336, 0.9998, 0.0561], ["Ga", 0.6669, 0.167, 0.0568], ["Ga", 0.8337, 0.4997, 0.0565], ["Ga", 0.0004, 0.8335, 0.0572], ["Ga", 0.9985, 0.3323, 0.0553], ["N", 0.0, 0.5, 0.0702], ["N", 0.1667, 0.8333, 0.0702], ["N", 0.0, 0.0, 0.0702], ["N", 0.1667, 0.3333, 0.0702], ["N", 0.3333, 0.6667, 0.0702], ["N", 0.3333, 0.1667, 0.0702], ["N", 0.5, 0.5, 0.0702], ["N", 0.6667, 0.8333, 0.0702], ["N", 0.5, 0.0, 0.0702], ["N", 0.6667, 0.3333, 0.0702], ["N", 0.8333, 0.6667, 0.0702], ["N", 0.8333, 0.1667, 0.0702], ["Ga", 0.0, 0.5, 0.1126], ["Ga", 0.1667, 0.8333, 0.1126], ["Ga", 0.0, 0.0, 0.1126], ["Ga", 0.1667, 0.3333, 0.1126], ["Ga", 0.3333, 0.6667, 0.1126], ["Ga", 0.3333, 0.1667, 0.1126], ["Ga", 0.5, 0.5, 0.1126], ["Ga", 0.6667, 0.8333, 0.1126], ["Ga", 0.5, 0.0, 0.1126], ["Ga", 0.6667, 0.3333, 0.1126], ["Ga", 0.8333, 0.6667, 0.1126], ["Ga", 0.8333, 0.1667, 0.1126], ["N", 0.1667, 0.6667, 0.1264], ["N", 0.3333, 1.0, 0.1264], ["N", 0.1667, 0.1667, 0.1264], ["N", 0.3333, 0.5, 0.1264], ["N", 0.5, 0.8333, 0.1264], ["N", 0.5, 0.3333, 0.1264], ["N", 0.6667, 0.6667, 0.1264], ["N", 0.8333, 1.0, 0.1264], ["N", 0.6667, 0.1667, 0.1264], ["N", 0.8333, 0.5, 0.1264], ["N", 0.0, 0.8333, 0.1264], ["N", 1.0, 0.3333, 0.1264], ["Ga", 0.1667, 0.6667, 0.1689], ["Ga", 0.3333, 1.0, 0.1689], ["Ga", 0.1667, 0.1667, 0.1689], ["Ga", 0.3333, 0.5, 0.1689], ["Ga", 0.5, 0.8333, 0.1689], ["Ga", 0.5, 0.3333, 0.1689], ["Ga", 0.6667, 0.6667, 0.1689], ["Ga", 0.8333, 1.0, 0.1689], ["Ga", 0.6667, 0.1667, 0.1689], ["Ga", 0.8333, 0.5, 0.1689], ["Ga", 0.0, 0.8333, 0.1689], ["Ga", 1.0, 0.3333, 0.1689], ["N", 0.0, 0.5, 0.1827], ["N", 0.1667, 0.8333, 0.1827], ["N", 0.0, 0.0, 0.1827], ["N", 0.1667, 0.3333, 0.1827], ["N", 0.3333, 0.6667, 0.1827], ["N", 0.3333, 0.1667, 0.1827], ["N", 0.5, 0.5, 0.1827], ["N", 0.6667, 0.8333, 0.1827], ["N", 0.5, 0.0, 0.1827], ["N", 0.6667, 0.3333, 0.1827], ["N", 0.8333, 0.6667, 0.1827], ["N", 0.8333, 0.1667, 0.1827], ["Ga", 0.0, 0.5, 0.2251], ["Ga", 0.1667, 0.8333, 0.2251], ["Ga", 0.0, 0.0, 0.2251], ["Ga", 0.1667, 0.3333, 0.2251], ["Ga", 0.3333, 0.6667, 0.2251], ["Ga", 0.3333, 0.1667, 0.2251], ["Ga", 0.5, 0.5, 0.2251], ["Ga", 0.6667, 0.8333, 0.2251], ["Ga", 0.5, 0.0, 0.2251], ["Ga", 0.6667, 0.3333, 0.2251], ["Ga", 0.8333, 0.6667, 0.2251], ["Ga", 0.8333, 0.1667, 0.2251], ["N", 0.1667, 0.6667, 0.239], ["N", 0.3333, 1.0, 0.239], ["N", 0.1667, 0.1667, 0.239], ["N", 0.3333, 0.5, 0.239], ["N", 0.5, 0.8333, 0.239], ["N", 0.5, 0.3333, 0.239], ["N", 0.6667, 0.6667, 0.239], ["N", 0.8333, 1.0, 0.239], ["N", 0.6667, 0.1667, 0.239], ["N", 0.8333, 0.5, 0.239], ["N", 0.0, 0.8333, 0.239], ["N", 1.0, 0.3333, 0.239], ["H", 0.3333, 1.0, 0.2611], ["H", 0.1667, 0.1667, 0.2611], ["H", 0.3333, 0.5, 0.2611], ["H", 0.5, 0.8333, 0.2611], ["H", 0.6667, 0.6667, 0.2611], ["H", 0.6667, 0.1667, 0.2611], ["H", 0.8333, 0.5, 0.2611], ["H", 0.0, 0.8333, 0.2611], ["H", 1.0, 0.3333, 0.2611], ["O", 0.9253, 0.6194, 0.698], ["O", 0.3787, 0.417, 0.6921], ["O", 0.293, 0.5845, 0.8433], ["O", 0.7031, 0.3723, 0.8421], ["O", 0.9671, 0.7924, 0.9169], ["O", 0.1861, 0.6872, 0.9136], ["Hf", 0.156, 0.0108, 0.6725], ["O", 0.7369, 0.078, 0.9634], ["O", 0.4495, 0.1559, 0.8593], ["O", 0.2898, 0.4762, 0.9105], ["Hf", 0.8316, 0.3407, 0.7333], ["O", 0.6603, 0.2419, 0.9069], ["Hf", 0.075, 0.7587, 0.8832], ["O", 0.5095, 0.0184, 0.8027], ["O", 0.7175, 0.2047, 0.7661], ["Hf", 0.7868, 0.6101, 0.7273], ["Hf", 0.6507, 0.8524, 0.6977], ["O", 0.6601, 0.7945, 0.6484], ["Hf", 0.1546, 0.5041, 0.9328], ["Si", 0.2163, 0.6677, 0.8323], ["Hf", 0.5849, 0.3522, 0.8762], ["O", 0.3332, 0.1791, 0.6504], ["O", 0.6867, 0.7278, 0.8946], ["O", 0.6365, 0.4365, 0.7081], ["O", 0.0521, 0.5554, 0.8255], ["O", 0.9873, 0.5409, 0.6459], ["O", 0.1483, 0.3645, 0.6498], ["O", 0.3301, 0.1695, 0.7084], ["O", 0.6696, 0.2101, 0.7093], ["Hf", 0.5855, 0.0322, 0.7409], ["O", 0.8556, 0.6885, 0.9627], ["O", 0.1486, 0.8291, 0.9609], ["O", 0.6282, 0.2899, 0.651], ["O", 0.0117, 0.9697, 0.962], ["O", 0.4208, 0.8618, 0.7553], ["O", 0.1737, 0.2617, 0.8351], ["Si", 0.6999, 0.9539, 0.94], ["Hf", 0.9046, 0.4178, 0.8488], ["Hf", 0.8087, 0.8176, 0.8596], ["O", 0.9097, 0.2037, 0.7346], ["O", 0.3631, 0.2094, 0.9609], ["O", 0.1707, 0.6334, 0.6884], ["Hf", 0.668, 0.1371, 0.6694], ["O", 0.4505, 0.0041, 0.9638], ["Si", 0.0058, 0.8298, 0.9503], ["O", 0.303, 0.6634, 0.9611], ["O", 0.286, 0.7541, 0.8033], ["O", 0.7932, 0.0517, 0.6857], ["Hf", 0.971, 0.1684, 0.8949], ["Hf", 0.2432, 0.2905, 0.7238], ["O", 0.6374, 0.5968, 0.7622], ["Hf", 0.3442, 0.4416, 0.8392], ["O", 0.2845, 0.9332, 0.7012], ["Si", 0.0027, 0.5541, 0.6802], ["O", 0.0583, 0.0961, 0.747], ["O", 0.138, 0.1852, 0.9113], ["Hf", 0.8295, 0.4045, 0.9255], ["Hf", 0.7117, 0.8031, 0.7802], ["O", 0.5048, 0.9846, 0.6463], ["O", 0.2209, 0.771, 0.8571], ["Hf", 0.636, 0.2218, 0.8043], ["Si", 0.3166, 0.0366, 0.7288], ["O", 0.8138, 0.0127, 0.9147], ["Hf", 0.5059, 0.1739, 0.939], ["Si", 0.3389, 0.0778, 0.8849], ["Si", 0.9574, 0.1488, 0.7627], ["O", 0.7459, 0.7711, 0.8205], ["Hf", 0.975, 0.1848, 0.8241], ["O", 0.6784, 0.8942, 0.7393], ["O", 0.1781, 0.9744, 0.8802], ["O", 0.4793, 0.4423, 0.8672], ["O", 0.4545, 0.4896, 0.8045], ["O", 0.05, 0.2747, 0.7844], ["O", 0.4568, 0.1063, 0.7463], ["O", 0.153, 0.3969, 0.7096], ["O", 0.9836, 0.2985, 0.8619], ["O", 0.5538, 0.5147, 0.6491], ["O", 0.8469, 0.2105, 0.6453], ["Hf", 0.3525, 0.835, 0.9355], ["O", 0.8461, 0.5037, 0.7518], ["O", 0.5726, 0.3453, 0.7873], ["O", 0.925, 0.7349, 0.8578], ["O", 0.5143, 0.5124, 0.9552], ["O", 0.8225, 0.247, 0.8201], ["O", 0.6972, 0.8219, 0.9584], ["O", 0.0179, 0.9971, 0.6454], ["O", 0.4027, 0.2294, 0.9064], ["O", 0.6772, 0.3205, 0.9611], ["O", 0.537, 0.9613, 0.6979], ["O", 0.7062, 0.6996, 0.6939], ["Si", 0.4366, 0.8571, 0.79], ["O", 0.6958, 0.4868, 0.913], ["Hf", 0.3463, 0.8293, 0.6743], ["Hf", 0.989, 0.2347, 0.6804], ["O", 0.2035, 0.8667, 0.649], ["O", 0.9663, 0.3261, 0.9188], ["O", 0.9321, 0.3892, 0.6927], ["O", 0.0191, 0.9061, 0.705], ["O", 0.3832, 0.3684, 0.7545], ["Hf", 0.4966, 0.3353, 0.6784], ["Hf", 0.2855, 0.5281, 0.6786], ["Hf", 0.3042, 0.3274, 0.9309], ["O", 0.8278, 0.6789, 0.6453], ["O", 0.9296, 0.5149, 0.8882], ["O", 0.5434, 0.88, 0.9268], ["O", 0.1818, 0.9625, 0.7502], ["O", 0.9827, 0.4953, 0.9586], ["O", 0.1859, 0.3618, 0.9606], ["Hf", 0.6909, 0.6479, 0.9315], ["O", 0.9115, 0.0306, 0.8572], ["O", 0.888, 0.812, 0.7533], ["O", 0.4422, 0.7102, 0.6937], ["O", 0.3863, 0.001, 0.9097], ["Si", 0.5134, 0.446, 0.7768], ["Si", 0.0305, 0.9357, 0.7389], ["Si", 0.6925, 0.67, 0.6588], ["O", 0.8588, 0.0256, 0.7862], ["O", 0.3302, 0.6728, 0.645], ["O", 0.5476, 0.8044, 0.7949], ["O", 0.1116, 0.1623, 0.6906]]}, "definitions": "The barrier for holes is the channel's valence edge less the insulator's, and that for electrons is the insulator's conduction edge less the channel's. By our own rule, the glass's valence edge passes over one filled level for every 20 anions, which in oxides usually puts it 0.2 to 0.7 eV under the highest, and with nitrogen can put it further. Its conduction edge passes over up to as many empty levels that are spread over fewer than ten atoms.", "notes_on_the_results": {"known_limit": "Against 12 measured cases on GaN and SiC, ten of this method's conduction edges were within about 0.8 eV, as often high as low. MgO's was about 3 eV too low, and that of an oxide of Al and Ti 1.5 eV too high. So a change in the barrier for electrons between insulators was no better than predicting none. "}, "run_times": ["r²SCAN and HSE06 on the channel's crystal (4 atoms): 11 s on 16 vCPUs (Intel Xeon).", "melt, quench and vibrations of the glass with PET-MAD, 6 runs (102 atoms): 1,969 to 2,621 s each on 4 vCPUs (AMD EPYC).", "r²SCAN relaxation of the glass in the DFT code, 6 runs (102 atoms): 174 to 953 s each on 16 vCPUs (AMD EPYC, Intel Xeon).", "levels of the glass in the DFT code, once with HSE06 and twice with dielectric-dependent PBE0, 6 runs (102 atoms): 341 to 704 s each on 16 vCPUs (AMD EPYC, Intel Xeon).", "melt and quench of the insulator on the channel with PET-MAD, 10 runs (288 atoms): 689 to 1,713 s each on 16 vCPUs (AMD EPYC, Intel Xeon).", "r²SCAN relaxation of the stack in the DFT code, 10 runs (378 atoms): 384 to 1,219 s each on 16 vCPUs (AMD EPYC, Intel Xeon)."]}